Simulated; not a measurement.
{"material": "amorphous SiO₂/largely crystalline HfO₂ with an oxide layer of Ag", "family": "dipole layers between amorphous silica and largely crystalline hafnia", "design": {"dopant": "Ag", "codopant": null, "share": 50}, "added_cations_1e14_per_cm2": {"Ag": 7.26}, "method": "Learned potentials made this structure. NEP89 quenched the two films, and PET-MAD relaxed them, and then, with every mass set to 25 u, melted the middle of the stack at 5000 K, held it at 3200 K for 4.5 ps, cooled it to 1400 K in 9 ps and then to 100 K, and relaxed it. r²SCAN at 500 eV (PAW, Γ point, dipole correction) then relaxed it for up to 12 steps, towards 0.12 eV/Å. Atoms tagged 0 stayed where the potentials put them, and those tagged 2 moved as one body. The undoped stacks' and crystalline oxides' values were calculated beforehand in the DFT code, with the same PAW files. A threshold shift is the vacuum step of a blank, which is the same stack with a layer of HfO₂, less this stack's.", "check_against_measurements": "This method missed its check: for six elements, differences between mean shifts were 0.32 V off, where 0.25 was allowed and predicting no change gives 0.44. That supports a large change's direction, and not its size. The other quantities are unchecked. No measured shift was compared for Ag.", "limits": "There is no silicon channel, gate metal or fixed charge, and the layer was put at the interface by hand. The potentials have no explicit long-range electrostatics. PET-MAD's energies favour large dipoles more than r²SCAN's do, so it probably exaggerates differences between layers. The slab's free faces can set its gap. The melt's height is fixed by an assumed volume for each oxide, which the added thickness mostly repeats.", "note": "This is one small glass. Its step scatters from glass to glass by 0.6 to 1.2 V, depending on the layer, so only the mean of many is a prediction. A state's shares are as the DFT code divides it among the atoms, and another division would give other shares.", "zero_of_the_shifts": "The blank only adds HfO₂ to HfO₂, which should shift nothing, yet its vacuum step lies 0.26 ± 0.05 V from that of the stack with no layer, for an unknown cause. So the zero of these shifts is unsure by about that much, and those from the blank were mostly more negative than the measured ones.", "threshold_shift_of_all_cells_V": {"mean": -0.943, "standard_error": 0.082, "cells": 121, "mean_from_the_stack_with_no_layer": -0.669}, "r2SCAN": {"vacuum_step_hafnia_less_silica_eV": 0.296, "slab_gap_eV": 2.163, "highest_filled_state_shares": {"O": 0.49, "Si": 0.01, "Hf": 0.02, "Ag": 0.48}, "lowest_empty_state_shares": {"O": 0.43, "Si": 0.05, "Hf": 0.02, "Ag": 0.5}, "threshold_shift_V": -2.073, "largest_force_left_eV_per_angstrom": 0.056, "dopants": {"Ag": {"effective_coordination_number": 2.86, "oxygen_bond_angstrom": 2.285, "share_of_its_oxygens_on_Si": 0.67, "share_of_its_oxygens_on_Hf": 0.47}}, "Si_O_Si_bridges": 43, "oxygens_on_one_Si": 10, "O_O_bonds": 0}, "structure_from_the_learned_potentials": {"cell_angstrom": [10.5, 10.5, 29.0], "elements": "O O Si O Si Si Si O O O O Si O O O O O O O Si O Si O Si O Si Si O O Si O Si O O O O O Si O O Si O Si Si O O Si O O O O Si Si O O O Si O Si O O O O O O O O Si O Si Si O O O O O Hf O O Hf Hf Hf O O Hf O O O O O Hf O O Hf Hf Hf Hf O O O O O Hf O Hf O O O Hf O O O O O O O Hf Hf Hf Hf Hf O Hf Hf O O O O O O Hf O O Hf O O O Hf O O Hf O O O Ag Ag O Ag O Ag Ag O Ag Ag Ag O", "tags": "101011100100100101101010100100100100001110111010000001001110011101100010112121111111211222211212121111211221211222221111112121111111211112211111111111111111", "positions_angstrom": [[3.306, 1.484, 10.243], [4.858, 1.587, 7.789], [5.099, 7.012, 9.638], [4.294, 5.002, 6.867], [0.934, 4.13, 11.456], [4.473, 1.796, 11.404], [2.238, 9.584, 13.919], [9.667, 4.363, 6.272], [8.791, 8.791, 8.415], [4.334, 1.752, 13.019], [9.619, 6.216, 7.935], [8.195, 3.984, 6.892], [4.762, 3.396, 11.132], [8.882, 0.385, 5.32], [7.023, 5.058, 6.536], [2.357, 4.644, 10.881], [2.601, 3.229, 6.056], [5.392, 0.519, 11.015], [8.061, 2.405, 10.803], [2.325, 1.642, 6.156], [0.305, 8.231, 19.156], [7.65, 1.052, 6.166], [3.722, 9.079, 14.582], [9.894, 7.629, 8.671], [5.94, 0.17, 14.414], [5.708, 5.776, 7.124], [1.197, 8.036, 6.396], [0.192, 5.465, 12.05], [0.794, 8.129, 7.993], [0.125, 5.529, 6.841], [6.192, 8.256, 15.234], [8.999, 10.402, 8.421], [2.305, 1.253, 7.76], [4.091, 1.648, 15.584], [0.942, 1.291, 5.414], [7.701, 0.554, 7.718], [5.988, 5.991, 8.712], [3.509, 1.893, 8.666], [8.728, 7.207, 12.539], [5.837, 8.38, 10.162], [3.873, 4.759, 11.493], [0.524, 9.231, 5.543], [6.064, 9.557, 11.282], [5.33, 9.17, 14.216], [6.445, 2.638, 14.693], [8.339, 3.732, 8.489], [5.182, 1.636, 14.441], [3.242, 3.494, 8.676], [4.696, 9.592, 7.232], [5.389, 7.23, 6.462], [7.774, 2.646, 6.113], [4.857, 0.524, 6.531], [4.173, 8.086, 7.14], [8.428, 5.125, 10.759], [3.883, 7.493, 8.634], [3.593, 0.827, 5.547], [8.79, 3.687, 10.058], [1.949, 3.698, 15.698], [9.382, 6.272, 11.458], [1.544, 5.079, 7.501], [6.196, 0.616, 5.633], [9.516, 0.876, 12.499], [1.248, 3.042, 12.6], [10.062, 7.264, 10.255], [0.556, 6.672, 5.775], [9.452, 0.464, 9.865], [4.524, 6.11, 10.833], [10.387, 0.167, 5.9], [2.803, 8.039, 6.279], [2.924, 4.26, 7.271], [8.586, 0.888, 11.198], [10.269, 0.291, 7.511], [4.921, 2.716, 20.292], [8.319, 0.832, 20.803], [5.937, 4.473, 21.856], [3.149, 0.878, 18.948], [1.662, 6.22, 22.833], [7.442, 6.219, 19.239], [8.969, 2.891, 17.383], [1.47, 6.445, 19.044], [4.521, 1.444, 17.561], [3.154, 4.683, 16.961], [2.688, 4.754, 18.961], [8.338, 7.951, 20.877], [9.347, 0.971, 22.611], [7.133, 4.649, 17.242], [1.613, 0.515, 14.442], [5.936, 0.973, 21.863], [8.133, 2.721, 22.957], [2.992, 7.971, 22.794], [6.825, 6.225, 21.238], [1.236, 8.35, 14.316], [2.087, 6.548, 17.138], [1.662, 9.717, 22.836], [3.974, 7.976, 20.975], [6.826, 2.722, 21.238], [8.524, 1.083, 18.54], [8.131, 6.215, 22.953], [2.016, 9.423, 17.122], [10.03, 5.777, 18.699], [9.659, 2.92, 14.729], [4.661, 9.89, 16.985], [9.349, 4.471, 22.598], [4.842, 6.208, 20.442], [6.464, 6.406, 16.532], [2.988, 0.969, 22.784], [10.411, 2.713, 21.894], [5.572, 8.842, 12.647], [6.826, 9.723, 21.241], [8.363, 4.522, 20.861], [2.534, 2.712, 21.036], [8.131, 9.717, 22.964], [10.41, 6.218, 21.897], [10.41, 9.717, 21.906], [5.935, 7.973, 21.865], [0.622, 4.466, 23.671], [3.832, 4.403, 20.87], [3.904, 1.022, 20.965], [7.977, 3.534, 15.644], [8.45, 4.427, 18.779], [6.649, 9.474, 17.176], [7.647, 9.494, 19.016], [9.348, 7.971, 22.606], [8.859, 7.695, 18.911], [2.99, 4.473, 22.783], [2.496, 9.647, 12.311], [4.442, 6.139, 16.219], [2.384, 9.779, 20.932], [10.444, 0.584, 18.777], [7.598, 5.402, 14.925], [3.615, 8.106, 17.125], [4.925, 9.729, 20.395], [0.622, 0.971, 23.68], [1.05, 2.47, 14.486], [6.446, 0.979, 17.803], [3.035, 8.014, 19.065], [2.335, 6.31, 20.944], [1.661, 2.718, 22.831], [0.621, 7.965, 23.678], [4.521, 3.42, 17.484], [1.552, 9.972, 18.968], [8.115, 7.673, 16.982], [7.557, 2.722, 19.389], [8.471, 10.462, 16.651], [2.426, 6.543, 13.852], [5.823, 5.287, 13.733], [10.424, 3.528, 10.296], [1.167, 0.607, 11.238], [7.601, 10.08, 11.321], [8.7, 0.512, 14.563], [9.948, 9.119, 12.81], [3.804, 5.025, 13.074], [10.461, 9.481, 16.163], [8.963, 7.414, 14.797], [1.648, 7.884, 11.334], [5.608, 7.755, 17.81]]}, "structure_after_r2SCAN": {"cell_angstrom": [10.5, 10.5, 29.0], "elements": "O O Si O Si Si Si O O O O Si O O O O O O O Si O Si O Si O Si Si O O Si O Si O O O O O Si O O Si O Si Si O O Si O O O O Si Si O O O Si O Si O O O O O O O O Si O Si Si O O O O O Hf O O Hf Hf Hf O O Hf O O O O O Hf O O Hf Hf Hf Hf O O O O O Hf O Hf O O O Hf O O O O O O O Hf Hf Hf Hf Hf O Hf Hf O O O O O O Hf O O Hf O O O Hf O O Hf O O O Ag Ag O Ag O Ag Ag O Ag Ag Ag O", "tags": "101011100100100101101010100100100100001110111010000001001110011101100010112121111111211222211212121111211221211222221111112121111111211112211111111111111111", "positions_angstrom": [[3.269, 1.454, 10.212], [4.858, 1.587, 7.789], [5.083, 6.99, 9.646], [4.294, 5.002, 6.867], [0.876, 4.128, 11.416], [4.419, 1.758, 11.376], [2.123, 9.574, 13.78], [9.667, 4.363, 6.272], [8.791, 8.791, 8.415], [4.218, 1.654, 12.964], [9.619, 6.216, 7.935], [8.195, 3.984, 6.892], [4.695, 3.364, 11.125], [8.882, 0.385, 5.32], [7.023, 5.058, 6.536], [2.293, 4.634, 10.828], [2.601, 3.229, 6.056], [5.368, 0.51, 10.952], [8.008, 2.406, 10.789], [2.325, 1.642, 6.156], [0.003, 8.145, 19.032], [7.65, 1.052, 6.166], [3.559, 9.039, 14.468], [9.894, 7.629, 8.671], [5.784, 0.1, 14.439], [5.708, 5.776, 7.124], [1.197, 8.036, 6.396], [0.118, 5.443, 12.035], [0.794, 8.129, 7.993], [0.125, 5.529, 6.841], [5.944, 8.156, 15.204], [8.999, 10.402, 8.421], [2.305, 1.253, 7.76], [3.897, 1.603, 15.511], [0.942, 1.291, 5.414], [7.701, 0.554, 7.718], [5.988, 5.991, 8.712], [3.509, 1.893, 8.666], [8.6, 7.208, 12.455], [5.831, 8.355, 10.149], [3.803, 4.728, 11.461], [0.524, 9.231, 5.543], [6.026, 9.548, 11.259], [5.169, 9.111, 14.172], [6.267, 2.583, 14.581], [8.339, 3.732, 8.489], [5.018, 1.564, 14.406], [3.242, 3.494, 8.676], [4.696, 9.592, 7.232], [5.389, 7.23, 6.462], [7.774, 2.646, 6.113], [4.857, 0.524, 6.531], [4.173, 8.086, 7.14], [8.378, 5.126, 10.726], [3.883, 7.493, 8.634], [3.593, 0.827, 5.547], [8.749, 3.684, 10.058], [1.718, 3.612, 15.572], [9.326, 6.263, 11.437], [1.544, 5.079, 7.501], [6.196, 0.616, 5.633], [9.456, 0.891, 12.495], [1.162, 3.007, 12.528], [10.053, 7.249, 10.246], [0.556, 6.672, 5.775], [9.418, 0.474, 9.863], [4.486, 6.066, 10.808], [10.387, 0.167, 5.9], [2.803, 8.039, 6.279], [2.924, 4.26, 7.271], [8.536, 0.893, 11.193], [10.269, 0.291, 7.511], [4.585, 2.593, 20.127], [7.974, 0.705, 20.679], [5.58, 4.358, 21.714], [2.824, 0.777, 18.828], [1.305, 6.105, 22.69], [7.064, 6.109, 18.956], [8.755, 2.808, 17.293], [1.16, 6.356, 18.896], [4.246, 1.372, 17.501], [2.882, 4.606, 16.859], [2.345, 4.648, 18.83], [7.97, 7.778, 20.731], [8.99, 0.856, 22.468], [6.79, 4.383, 17.186], [1.457, 0.468, 14.324], [5.578, 0.858, 21.721], [7.776, 2.606, 22.815], [2.635, 7.856, 22.652], [6.468, 6.111, 21.095], [1.122, 8.314, 14.084], [1.796, 6.462, 16.997], [1.305, 9.602, 22.694], [3.629, 7.862, 20.847], [6.469, 2.607, 21.096], [8.249, 0.97, 18.448], [7.774, 6.1, 22.811], [1.724, 9.318, 16.973], [9.711, 5.703, 18.596], [9.44, 2.878, 14.62], [4.36, 9.833, 16.882], [8.992, 4.357, 22.456], [4.508, 6.092, 20.286], [6.228, 6.265, 16.755], [2.631, 0.854, 22.642], [10.054, 2.598, 21.752], [5.497, 8.834, 12.605], [6.469, 9.608, 21.099], [7.998, 4.489, 20.717], [2.187, 2.602, 20.898], [7.774, 9.602, 22.821], [10.053, 6.104, 21.755], [10.052, 9.602, 21.764], [5.578, 7.858, 21.722], [0.265, 4.351, 23.528], [3.477, 4.29, 20.733], [3.555, 0.906, 20.84], [7.76, 3.483, 15.568], [8.176, 4.299, 18.66], [6.355, 9.416, 17.066], [7.369, 9.411, 18.914], [8.99, 7.856, 22.464], [8.574, 7.611, 18.799], [2.633, 4.358, 22.64], [2.476, 9.704, 12.191], [4.235, 6.051, 16.231], [2.049, 9.662, 20.799], [10.167, 0.496, 18.666], [7.384, 5.395, 15.019], [3.353, 8.024, 17.023], [4.585, 9.616, 20.257], [0.265, 0.856, 23.537], [0.823, 2.393, 14.381], [6.17, 0.912, 17.702], [2.712, 7.92, 18.936], [2.003, 6.199, 20.807], [1.304, 2.603, 22.688], [0.264, 7.851, 23.536], [4.221, 3.344, 17.41], [1.258, 9.87, 18.823], [7.838, 7.631, 16.898], [7.306, 2.608, 19.302], [8.201, 10.377, 16.554], [2.265, 6.502, 13.7], [5.61, 5.278, 13.844], [10.379, 3.528, 10.249], [1.084, 0.652, 11.219], [7.561, 10.078, 11.309], [8.544, 0.498, 14.529], [9.812, 9.115, 12.864], [3.671, 4.987, 13.037], [10.199, 9.303, 16.008], [8.45, 7.491, 14.663], [1.547, 8.021, 11.211], [5.303, 7.756, 17.795]]}, "run_times": ["melt and quench of 2 cells with the learned potential PET-MAD, 64 runs (156 atoms): 2,082 to 5,046 s each on 4 vCPUs (AMD EPYC, Intel Xeon).", "r²SCAN relaxation, 124 runs (156 atoms): 103 to 966 s each on 16 vCPUs (AMD EPYC, Intel Xeon).", "HSE06 single point, 4 runs (156 atoms): 426 to 676 s each on 16 vCPUs (AMD EPYC, Intel Xeon)."]}